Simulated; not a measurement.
{"material": "amorphous SiO₂/largely crystalline HfO₂ with an oxide layer of 75% Nb and 25% Li", "family": "dipole layers between amorphous silica and largely crystalline hafnia", "design": {"dopant": "Li", "codopant": "Nb", "share": 75}, "added_cations_1e14_per_cm2": {"Li": 1.81, "Nb": 5.44}, "method": "Learned potentials made this structure. NEP89 quenched the two films, and PET-MAD relaxed them, and then, with every mass set to 25 u, melted the middle of the stack at 5000 K, held it at 3200 K for 4.5 ps, cooled it to 1400 K in 9 ps and then to 100 K, and relaxed it. r²SCAN at 500 eV (PAW, Γ point, dipole correction) then relaxed it for up to 12 steps, towards 0.12 eV/Å. Atoms tagged 0 stayed where the potentials put them, and those tagged 2 moved as one body. The undoped stacks' and crystalline oxides' values were calculated beforehand in the DFT code, with the same PAW files. A threshold shift is the vacuum step of a blank, which is the same stack with a layer of HfO₂, less this stack's.", "check_against_measurements": "This method missed its check: for six elements, differences between mean shifts were 0.32 V off, where 0.25 was allowed and predicting no change gives 0.44. That supports a large change's direction, and not its size. The other quantities are unchecked. No measured shift was compared for Li. No measured shift was compared for Nb.", "limits": "There is no silicon channel, gate metal or fixed charge, and the layer was put at the interface by hand. The potentials have no explicit long-range electrostatics. PET-MAD's energies favour large dipoles more than r²SCAN's do, so it probably exaggerates differences between layers. The slab's free faces can set its gap. The melt's height is fixed by an assumed volume for each oxide, which the added thickness mostly repeats.", "note": "This is one small glass. Its step scatters from glass to glass by 0.6 to 1.2 V, depending on the layer, so only the mean of many is a prediction. A state's shares are as the DFT code divides it among the atoms, and another division would give other shares.", "zero_of_the_shifts": "The blank only adds HfO₂ to HfO₂, which should shift nothing, yet its vacuum step lies 0.26 ± 0.05 V from that of the stack with no layer, for an unknown cause. So the zero of these shifts is unsure by about that much, and those from the blank were mostly more negative than the measured ones.", "threshold_shift_of_all_cells_V": {"mean": -0.38, "standard_error": 0.066, "cells": 128, "mean_from_the_stack_with_no_layer": -0.116}, "r2SCAN": {"vacuum_step_hafnia_less_silica_eV": 0.054, "slab_gap_eV": 2.709, "highest_filled_state_shares": {"O": 0.96, "Si": 0.0, "Hf": 0.04, "Nb": 0.0, "Li": 0.0}, "lowest_empty_state_shares": {"O": 0.32, "Si": 0.01, "Hf": 0.02, "Nb": 0.65, "Li": 0.0}, "threshold_shift_V": -1.321, "largest_force_left_eV_per_angstrom": 0.096, "dopants": {"Li": {"effective_coordination_number": 2.85, "oxygen_bond_angstrom": 1.945, "share_of_its_oxygens_on_Si": 0.33, "share_of_its_oxygens_on_Hf": 0.33}, "Nb": {"effective_coordination_number": 4.95, "oxygen_bond_angstrom": 1.936, "share_of_its_oxygens_on_Si": 0.41, "share_of_its_oxygens_on_Hf": 0.55}}, "Si_O_Si_bridges": 40, "oxygens_on_one_Si": 15, "O_O_bonds": 0}, "structure_from_the_learned_potentials": {"cell_angstrom": [10.5, 10.5, 29.0], "elements": "O O Si O O O O O O Si Si O Si Si Si O O O Si O O O Si O O O Si Si O O Si O O O Si O Si O O Si O O O O O Si O Si O Si Si O O Si Si Si O O O O O Si O O O O Si Si O O O O Hf O O Hf Hf O O Hf O O O Hf O O O O O O O O O Hf O O O Hf Hf O O Hf O Hf O O Hf O Hf O Hf O O O Hf O Hf Hf O O O O O Hf Hf O Hf Hf Hf Hf O O O O O O Hf O O O O Hf O O O Nb O Nb O O Li Nb O O Nb O O O O O Nb O Nb O O Li O O", "tags": "011110111000001011111011111000010110111000100010011000110110111011010101211221211111222112112222112221111222212121111222221121121111112211222222111111111111111111111111", "positions_angstrom": [[4.499, 5.243, 8.037], [1.863, 2.576, 9.888], [6.188, 5.406, 11.54], [8.865, 3.577, 13.596], [3.253, 8.025, 11.781], [5.368, 9.921, 7.866], [5.821, 6.033, 12.992], [9.462, 0.274, 9.835], [9.505, 5.648, 11.176], [0.792, 3.009, 8.687], [7.914, 2.068, 6.413], [8.447, 5.785, 8.546], [2.76, 0.124, 5.672], [0.438, 2.083, 5.902], [8.579, 6.447, 10.064], [2.792, 8.955, 5.259], [0.918, 7.061, 11.967], [9.101, 8.021, 10.018], [10.219, 6.172, 12.579], [7.115, 6.457, 10.735], [10.207, 9.586, 11.959], [0.823, 3.657, 5.518], [4.186, 8.63, 10.609], [6.086, 0.927, 9.873], [7.622, 9.763, 11.383], [8.17, 1.886, 11.473], [1.843, 2.156, 11.478], [3.788, 9.513, 8.06], [1.086, 4.467, 7.968], [6.609, 2.054, 5.408], [2.963, 7.455, 6.09], [4.82, 7.452, 9.693], [4.731, 3.863, 5.782], [6.876, 3.997, 11.792], [4.194, 5.932, 9.497], [4.02, 1.155, 5.254], [2.44, 6.589, 11.693], [9.132, 6.946, 13.526], [5.171, 9.519, 11.515], [8.201, 5.135, 7.089], [9.337, 1.757, 5.66], [6.716, 5.608, 6.52], [0.137, 1.773, 11.717], [8.079, 3.522, 7.117], [2.84, 0.066, 7.292], [6.01, 0.874, 8.282], [4.94, 5.028, 10.595], [5.057, 2.26, 5.94], [9.622, 5.495, 6.319], [9.411, 1.76, 10.521], [5.718, 5.326, 14.476], [3.342, 8.028, 7.567], [1.396, 0.926, 5.212], [5.08, 5.308, 6.507], [0.559, 0.299, 12.58], [7.409, 0.113, 15.524], [7.493, 1.018, 7.603], [2.081, 0.56, 11.99], [4.254, 5.172, 15.044], [1.676, 6.366, 6.107], [2.674, 6.066, 10.13], [6.292, 0.201, 11.313], [9.854, 2.917, 9.488], [4.261, 6.503, 5.709], [3.397, 9.627, 9.621], [2.955, 5.673, 12.865], [0.707, 5.04, 6.456], [9.08, 9.465, 10.764], [0.707, 1.94, 7.484], [2.351, 3.167, 12.544], [5.08, 1.998, 7.553], [6.349, 3.8, 14.392], [9.075, 4.666, 22.249], [5.575, 9.584, 20.156], [5.91, 1.275, 12.45], [3.824, 2.08, 23.354], [7.324, 2.08, 23.356], [0.216, 4.174, 18.112], [5.572, 6.029, 23.729], [2.086, 0.215, 18.443], [3.818, 9.507, 18.2], [3.77, 6.663, 18.074], [8.894, 0.191, 16.338], [5.644, 0.311, 18.518], [0.32, 8.803, 21.973], [9.076, 3.224, 23.778], [3.823, 8.802, 21.97], [2.055, 1.839, 19.656], [9.151, 1.856, 19.858], [3.827, 6.08, 21.771], [7.266, 6.668, 18.196], [7.588, 1.292, 14.441], [7.318, 8.801, 21.971], [9.068, 9.915, 22.256], [7.321, 6.082, 21.771], [9.069, 0.78, 23.728], [2.072, 4.361, 19.994], [0.385, 8.087, 19.734], [5.571, 9.918, 22.259], [7.328, 3.552, 21.963], [2.072, 3.222, 23.772], [9.022, 0.229, 18.537], [5.531, 1.884, 19.853], [7.349, 2.936, 19.735], [5.954, 0.49, 16.296], [0.324, 6.083, 21.769], [5.576, 4.668, 22.247], [5.572, 0.784, 23.735], [0.32, 7.325, 23.359], [9.032, 9.545, 20.177], [3.822, 7.326, 23.359], [2.114, 9.573, 20.165], [9.067, 8.47, 23.783], [5.582, 4.374, 20.136], [9.089, 5.608, 18.326], [2.112, 7.076, 19.842], [5.552, 5.571, 18.5], [0.322, 2.079, 23.353], [2.071, 6.026, 23.725], [3.826, 3.55, 21.961], [2.072, 0.78, 23.726], [0.319, 0.832, 21.77], [5.521, 7.084, 19.884], [7.321, 8.104, 19.726], [7.318, 7.326, 23.36], [0.453, 6.63, 18.146], [2.593, 4.333, 14.322], [2.071, 9.914, 22.254], [3.792, 8.148, 19.705], [0.32, 3.011, 19.66], [1.984, 0.615, 16.313], [9.039, 4.385, 20.08], [0.226, 1.446, 17.879], [0.959, 2.945, 15.143], [3.829, 0.832, 21.772], [2.071, 8.469, 23.782], [3.803, 2.954, 19.626], [7.362, 1.51, 18.231], [7.319, 0.832, 21.772], [0.324, 3.552, 21.959], [5.569, 8.473, 23.788], [2.075, 4.666, 22.247], [9.072, 6.028, 23.727], [5.574, 3.226, 23.774], [9.133, 7.899, 16.496], [2.107, 5.556, 18.116], [0.467, 5.137, 13.651], [7.168, 2.623, 13.075], [0.36, 9.518, 18.315], [7.303, 9.481, 18.258], [7.406, 2.846, 16.754], [8.156, 7.41, 15.174], [3.938, 1.451, 17.888], [6.582, 6.29, 15.468], [9.839, 4.139, 15.021], [3.661, 2.56, 14.925], [9.04, 5.419, 16.081], [7.246, 4.166, 18.123], [9.114, 7.086, 19.779], [1.97, 5.187, 16.315], [0.136, 1.338, 15.91], [3.902, 10.202, 14.593], [3.901, 0.998, 15.776], [3.906, 4.201, 18.128], [0.275, 0.449, 14.137], [4.034, 9.237, 13.126], [9.226, 2.677, 16.099], [7.316, 9.128, 14.86]]}, "structure_after_r2SCAN": {"cell_angstrom": [10.5, 10.5, 29.0], "elements": "O O Si O O O O O O Si Si O Si Si Si O O O Si O O O Si O O O Si Si O O Si O O O Si O Si O O Si O O O O O Si O Si O Si Si O O Si Si Si O O O O O Si O O O O Si Si O O O O Hf O O Hf Hf O O Hf O O O Hf O O O O O O O O O Hf O O O Hf Hf O O Hf O Hf O O Hf O Hf O Hf O O O Hf O Hf Hf O O O O O Hf Hf O Hf Hf Hf Hf O O O O O O Hf O O O O Hf O O O Nb O Nb O O Li Nb O O Nb O O O O O Nb O Nb O O Li O O", "tags": "011110111000001011111011111000010110111000100010011000110110111011010101211221211111222112112222112221111222212121111222221121121111112211222222111111111111111111111111", "positions_angstrom": [[4.499, 5.243, 8.037], [1.927, 2.522, 9.767], [6.339, 5.34, 11.526], [9.08, 3.357, 13.432], [3.42, 7.919, 11.801], [5.368, 9.921, 7.866], [5.95, 5.909, 13.003], [9.534, 0.239, 9.651], [9.675, 5.591, 11.011], [0.792, 3.009, 8.687], [7.914, 2.068, 6.413], [8.447, 5.785, 8.546], [2.76, 0.124, 5.672], [0.438, 2.083, 5.902], [8.665, 6.427, 10.027], [2.792, 8.955, 5.259], [1.058, 6.975, 11.962], [9.166, 7.98, 9.834], [10.356, 6.021, 12.455], [7.258, 6.458, 10.809], [10.376, 9.445, 11.667], [0.823, 3.657, 5.518], [4.261, 8.594, 10.603], [6.084, 0.909, 9.863], [7.746, 9.721, 11.248], [8.232, 1.781, 11.326], [1.95, 2.056, 11.331], [3.788, 9.513, 8.06], [1.086, 4.467, 7.968], [6.609, 2.054, 5.408], [2.963, 7.455, 6.09], [4.882, 7.43, 9.646], [4.731, 3.863, 5.782], [7.024, 3.926, 11.729], [4.28, 5.906, 9.507], [4.02, 1.155, 5.254], [2.579, 6.504, 11.715], [9.221, 6.742, 13.365], [5.336, 9.403, 11.462], [8.201, 5.135, 7.089], [9.337, 1.757, 5.66], [6.716, 5.608, 6.52], [0.245, 1.63, 11.58], [8.079, 3.522, 7.117], [2.84, 0.066, 7.292], [6.01, 0.874, 8.282], [5.1, 5.011, 10.555], [5.057, 2.26, 5.94], [9.622, 5.495, 6.319], [9.493, 1.68, 10.42], [5.878, 5.107, 14.444], [3.342, 8.028, 7.567], [1.396, 0.926, 5.212], [5.08, 5.308, 6.507], [0.735, 0.113, 12.332], [7.595, -0.176, 15.2], [7.493, 1.018, 7.603], [2.233, 0.468, 11.769], [4.43, 4.847, 14.993], [1.676, 6.366, 6.107], [2.777, 5.984, 10.15], [6.39, 0.133, 11.259], [9.877, 2.925, 9.482], [4.261, 6.503, 5.709], [3.436, 9.585, 9.634], [3.126, 5.581, 12.864], [0.707, 5.04, 6.456], [9.171, 9.416, 10.566], [0.707, 1.94, 7.484], [2.492, 3.084, 12.345], [5.08, 1.998, 7.553], [6.59, 3.623, 14.354], [9.247, 4.25, 21.836], [5.727, 9.202, 19.744], [6.017, 1.196, 12.406], [3.995, 1.663, 22.941], [7.495, 1.664, 22.943], [0.377, 3.841, 17.731], [5.744, 5.612, 23.316], [2.266, -0.107, 18.079], [4.0, 9.2, 17.774], [3.935, 6.362, 17.649], [9.072, -0.106, 16.01], [5.818, -0.02, 18.143], [0.491, 8.386, 21.56], [9.248, 2.807, 23.365], [3.995, 8.385, 21.557], [2.248, 1.504, 19.305], [9.309, 1.501, 19.498], [3.999, 5.664, 21.357], [7.491, 6.347, 17.874], [7.837, 1.038, 14.167], [7.489, 8.384, 21.558], [9.24, 9.498, 21.843], [7.493, 5.665, 21.357], [9.241, 0.364, 23.315], [2.227, 4.026, 19.58], [0.548, 7.757, 19.329], [5.743, 9.502, 21.846], [7.5, 3.135, 21.549], [2.244, 2.805, 23.359], [9.186, -0.1, 18.178], [5.705, 1.523, 19.493], [7.505, 2.601, 19.329], [6.141, 0.204, 15.942], [0.496, 5.666, 21.356], [5.748, 4.252, 21.834], [5.744, 0.367, 23.322], [0.492, 6.909, 22.946], [9.216, 9.175, 19.769], [3.994, 6.91, 22.946], [2.302, 9.185, 19.747], [9.239, 8.053, 23.37], [5.745, 4.017, 19.698], [9.271, 5.272, 18.033], [2.294, 6.698, 19.415], [5.741, 5.248, 18.051], [0.494, 1.662, 22.94], [2.243, 5.61, 23.312], [3.998, 3.134, 21.547], [2.243, 0.363, 23.313], [0.491, 0.415, 21.356], [5.684, 6.717, 19.462], [7.493, 7.761, 19.353], [7.49, 6.909, 22.947], [0.591, 6.312, 17.798], [2.779, 4.097, 14.19], [2.243, 9.497, 21.841], [3.982, 7.808, 19.261], [0.482, 2.639, 19.267], [2.16, 0.311, 15.974], [9.206, 4.003, 19.694], [0.418, 1.135, 17.572], [1.156, 2.636, 14.879], [4.001, 0.415, 21.358], [2.243, 8.053, 23.368], [3.998, 2.616, 19.221], [7.532, 1.186, 17.85], [7.491, 0.415, 21.359], [0.496, 3.135, 21.545], [5.74, 8.056, 23.375], [2.247, 4.249, 21.834], [9.244, 5.612, 23.314], [5.746, 2.809, 23.36], [9.347, 7.736, 16.224], [2.284, 5.249, 17.832], [0.586, 4.915, 13.428], [7.346, 2.499, 12.968], [0.54, 9.208, 17.927], [7.471, 9.154, 17.886], [7.524, 2.536, 16.351], [8.297, 7.133, 15.031], [4.126, 1.154, 17.521], [6.655, 6.078, 15.478], [10.086, 3.906, 14.863], [3.835, 2.258, 14.601], [9.183, 5.209, 15.825], [7.404, 3.842, 17.722], [9.294, 6.738, 19.479], [2.002, 4.908, 15.978], [0.312, 1.052, 15.614], [4.118, 9.873, 14.246], [4.074, 0.675, 15.422], [4.031, 3.907, 17.747], [0.445, 0.149, 13.884], [4.719, 8.487, 13.242], [9.412, 2.406, 15.84], [7.446, 8.83, 14.567]]}, "run_times": ["melt and quench of 2 cells with the learned potential PET-MAD, 64 runs (168 atoms): 2,368 to 6,025 s each on 4 vCPUs (AMD EPYC, Intel Xeon).", "r²SCAN relaxation, 128 runs (168 atoms): 86 to 1,017 s each on 16 vCPUs (AMD EPYC, Intel Xeon).", "HSE06 single point, 4 runs (168 atoms): 381 to 480 s each on 16 vCPUs (AMD EPYC)."]}